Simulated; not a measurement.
{"formula": "La6GeSb2Te3", "space_group": "C2/m", "property": "orbital make-up of the electronic states", "method": {"name": "r²SCAN+rVV10, with Löwdin's projections of the states", "program": "our DFT code", "known_error": "In our tests on 61 crystals, our DFT code and VASP agreed within 0.05 eV on a centre and 1 point on a share nine times in ten, but another choice of orbitals often changes a share by 10 to 60% of itself, and typically moves a centre by 0.1 eV, or by 0.3 for an early metal's d and 0.7 for a metal's p."}, "notes": ["Our DFT code projects the states on free atoms' orbitals, made orthogonal by Löwdin's method, and our own script averages over energy, so counts and shares are approximate.", "A shell's centre is the mean energy of the middle 80% of its filled states, over all its element's atoms, and its marks are the means around their 10% and 90% points. Its count includes its share of the bonds, so a formally empty shell has one too.", "Energies are from the Fermi level, and states are counted down to −12 eV, or −17 for La 5d, Ge 4s, Ge 4p, Sb 5s, Sb 5p, Te 5s and Te 5p. A shell may have gaps between its marks, so its centre is a mean and needn't be a level. Weight in a distant band can pull a mark far out, and the centre too.", "Densities of states are of both spins, and are converged to about 5%, except beside narrow peaks and in dips. Those at the Fermi level are averaged over about 0.1 eV, so beside a steep edge they take in its tail.", "The rest of the states lies in shells that aren't named, such as most elements' outer s, or in no orbital, as between the atoms. Most metals' empty p shells aren't projected on, so their neighbours' counts and shares take in part of that weight.", "The d shell of La is wide enough to take in part of the neighbours' states, so its weight in the filled states and at the Fermi level can be too high.", "The f shell of La is empty in the free atom, so its count is mixed in from other states, and its weight in the filled states and at the Fermi level depends much on the projection.", "These states are calculated without spin–orbit coupling, which would split Sb 5p and Te 5p."], "values": {"filled_shells": {"La 5d": {"electrons_per_atom": 2.0, "centre_eV": null, "lower_mark_eV": null, "upper_mark_eV": -0.6}, "La 4f": {"electrons_per_atom": 0.2, "centre_eV": -2.0, "lower_mark_eV": -4.7, "upper_mark_eV": -0.3}, "Ge 4s": {"electrons_per_atom": 1.4, "centre_eV": -7.66, "lower_mark_eV": -7.7, "upper_mark_eV": -7.3}, "Ge 4p": {"electrons_per_atom": 3.1, "centre_eV": -1.38, "lower_mark_eV": -2.1, "upper_mark_eV": -1.1}, "Sb 5s": {"electrons_per_atom": 1.5, "centre_eV": -9.2, "lower_mark_eV": -9.3, "upper_mark_eV": -9.0}, "Sb 5p": {"electrons_per_atom": 3.7, "centre_eV": -2.33, "lower_mark_eV": -3.3, "upper_mark_eV": -1.8}, "Te 5s": {"electrons_per_atom": 1.6, "centre_eV": -11.92, "lower_mark_eV": -12.1, "upper_mark_eV": -11.7}, "Te 5p": {"electrons_per_atom": 4.5, "centre_eV": -3.67, "lower_mark_eV": -4.4, "upper_mark_eV": -2.6}}, "states_at_the_fermi_level_per_eV_per_atom": 0.38, "mean_states_per_eV_per_atom_in_ranges_from_the_fermi_level": {"−1.5 to 0 eV": 0.38, "−0.3 to 0 eV": 0.31, "0 to 0.3 eV": 0.41, "0 to 1.5 eV": 1.01}, "shares_at_the_fermi_level_percent": {"La 5d": 75, "La 4f": 11, "Te 5p": 4, "Sb 5p": 3, "Ge 4p": 2, "the rest": 4}, "states_at_the_fermi_level_per_eV_per_atom_of_its_element": {"La 5d": 0.58, "La 4f": 0.083, "Ge 4s": 0.001, "Ge 4p": 0.1, "Sb 5s": 0.002, "Sb 5p": 0.078, "Te 5s": 0.002, "Te 5p": 0.06}}, "structure": {"cell": {"a": 19.929, "b": 4.557, "c": 9.164, "beta": 103.42}, "sites": [["La", "4i", 0.1579, 0, 0.0833], ["La", "4i", 0.1678, 0, 0.579], ["La", "4i", 0.4995, 0, 0.7703], ["Ge", "2a", 0, 0, 0], ["Sb", "4i", 0.3336, 0, 0.6663], ["Te", "2c", 0, 0, 0.5], ["Te", "4i", 0.3307, 0, 0.1657]], "relaxed_in": "r²SCAN+rVV10", "starting_structure": "a calculated one from the Alexandria database"}, "ground_state": {"method": "r²SCAN+rVV10", "program": "our DFT code", "energy_above_hull_meV_per_atom": 6, "magnetic_order": "none"}, "notes_on_the_results": {"notes": ["Part of La 5d lies far down, among the s bands, which pull its lower mark down to −7.6 eV, and can pull its centre too, which comes out at −2.71 eV, so neither is given as a value.", "Within 1.5 eV of the Fermi level the density of states, per eV and atom and averaged over about 0.1 eV, is highest (4.51) at the upper end of that range. Within 1.5 eV of the Fermi level it is lowest (0.053) at −0.85 eV."]}, "run_times": {"this_property": ["Our DFT code, r²SCAN+rVV10 single point with density of states (12 atoms, 256 k-points, 1,800-point k-mesh for the density of states): 2.5 min on 16 vCPUs (AMD EPYC)."]}}